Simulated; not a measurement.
{"formula": "PrAlO3", "space_group": "Pm-3m", "property": "elastic stiffness", "method": {"name": "r²SCAN, from the stresses under strains of about 1% with the atoms relaxed, at 0 K", "program": "our DFT code", "known_error": "In our tests of r²SCAN on semiconductors and insulators without moments, the bulk modulus was typically 6% from the measured one (167 crystals), and the shear modulus 4%, mostly too high (57)."}, "notes": ["The constants are the independent ones, in Voigt's notation.", "The first three moduli are a polycrystal's, as Hill's means of Reuss's and Voigt's bounds, and they give the sound speeds and the Debye temperature. The hydrostatic bulk modulus is a single crystal's, in the limit of zero pressure. The minimum conductivity is Cahill's estimate of what vibrations alone would carry in the same solid fully disordered, at high temperature, and isn't the crystal's.", "An elastically stable crystal can still have unstable vibrations.", "With 4f held in the core, any softening from those electrons' order or their response to a strain is left out. In our tests on 19 such crystals of trivalent lanthanides, eight of them elements, the bulk modulus was typically 4% from the measured one.", "The remaining notes are on the crystal's structure and ground state.", "A real form can lie above another if it is made at high pressure or temperature. DFT can also misrank two forms, as r²SCAN puts rutile above anatase, and hcp Co above bcc.", "Pr is calculated as trivalent, with its 4f electrons held in the core, so their moment and levels are left out. Its PAW file is pslibrary's, regenerated with an added f projector that was set by agreement with VASP.", "Pr's filled 4f level can really lie above the anions' bands, and narrow the gap greatly.", "The gap in r²SCAN is usually too narrow, unless a real 4f level lies inside it."], "values": {"bulk_modulus_GPa": 217, "shear_modulus_GPa": 152, "young_modulus_GPa": 370, "poisson_ratio": 0.22, "elastically_stable": true, "elastic_constants_GPa": {"C11": 379, "C12": 136, "C44": 177}, "density_g_per_cm3": 6.72, "hydrostatic_bulk_modulus_GPa": 217, "bulk_modulus_bounds_GPa": [217, 217], "shear_modulus_bounds_GPa": [150, 155], "universal_anisotropy_index": 0.17, "bulk_over_shear_modulus": 1.43, "young_moduli_along_x_y_z_GPa": [307, 307, 307], "linear_compressibilities_along_x_y_z_per_TPa": [1.54, 1.54, 1.54], "longitudinal_sound_speed_km_per_s": 7.91, "transverse_sound_speed_km_per_s": 4.76, "mean_sound_speed_km_per_s": 5.27, "debye_temperature_K": 712, "minimum_lattice_thermal_conductivity_W_per_m_K": 2.0}, "structure": {"cell": {"a": 3.765}, "sites": [["Pr", "1a", 0, 0, 0], ["Al", "1b", 0.5, 0.5, 0.5], ["O", "3c", 0, 0.5, 0.5]], "relaxed_in": "r²SCAN", "starting_structure": "a calculated one from the Materials Project"}, "ground_state": {"method": "r²SCAN", "program": "our DFT code", "energy_above_hull_meV_per_atom": 12, "magnetic_order_without_4f_moments": "none"}, "notes_on_the_results": {"notes": ["The remaining notes are on the crystal's structure and ground state.", "The crystal lies 12 meV per atom above another structure of this formula, one from the Materials Project in space group R-3c."]}, "run_times": {"this_property": ["Our DFT code, r²SCAN relaxation in a fixed cell for the elastic constants, 2 runs (5 atoms, 500 k-points, 1 step): 7 to 8 s each on 4 vCPUs (AMD EPYC)."]}}